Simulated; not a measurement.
{"film": "amorphous In–Ga–Zn oxide (In:Ga:Zn = 1:1:2)", "defect": "two H in an oxygen vacancy", "method": "Plane-wave PAW DFT in VASP 6.6.1, with the potentials In_d, Ga_d_GW, Zn, O and H, at 450 eV, in a periodic amorphous cell of about 72 metal atoms, made self-consistent at the one k-point (¼, ¼, ¼). Each run begins with a rough one in PBEsol, which in a charged cell gives a BRMIX warning, as it starts from neutral atoms. Every run is a single point at a structure that r²SCAN relaxed in our DFT code, in a cell that a learned potential had quenched. A defect's structure is a minimum from a search about one site. It needn't be the lowest there, nor its charge the stable one. The cell has one defect for about 100 O, and a uniform background cancels any charge. Its O are matched to the perfect film's by the least movement, which also names any vacant site, and a distance from the defect is from the nearest of that site and its H. r²SCAN and LAK are meta-GGAs, and HSE06 is a screened hybrid. A shift is a core electron's binding energy, as XPS sees it, less its element's mean in the perfect cell. An initial-state shift has no hole, and is that of the depth of r²SCAN's 1s level, for the metals too. A shift with the hole comes from the cost in total energy of taking an electron from one atom's O 1s, In 3d, Ga 2p or Zn 2p shell and out of the cell, while the valence electrons relax, without spin, and the atoms and the other core electrons are held. That cost less the 1s level's depth is set against its mean over eight O, or two atoms of that metal, drawn at random from the perfect cell, and the difference is added to the initial-state shift. A defect's cell is aligned with the perfect one on the levels of the half of the atoms that lie furthest from the defect. The atoms described are any hydroxyl's O, the nearest metal to any H on metal and, where electrons are trapped, the nearby metal or pair of metals whose spheres gain most s electrons in r²SCAN. Beside an H, those must also match the metals that hold the electrons in our DFT code. If that leaves no O or no metal, the most changed one is added, which is that within 4 Å whose 1s level the defect moves most, up or down. In, Ga and Zn count as bonded to O within 2.65, 2.35 and 2.5 Å, and to H within 2.45, 2.2 and 2.25, and H to O within 1.3.", "film's_making": "The film is modelled by 8 cubic, periodic and stoichiometric cells of 162 atoms, with no surface and no hydrogen of their own. A learned potential cooled each from a melt, at 30 K/ps from 1,900 to 700 K, at no pressure. Most compositions were cooled more slowly, but those like this one then tend to crystallise. r²SCAN relaxed the cells to zero pressure, though a cube keeps a shear stress of about 1 GPa, and aged them: it put a vacancy (neutral, and +2) or a proton at each O, or a hydride beside each metal atom, relaxed, undid that and relaxed again, and kept any form that was over 0.04 eV lower with no O–O or metal–metal bond. A wider search can still find lower ones. A sputtered or ALD film isn't made so, and its structure may differ.", "known_errors": "An initial-state shift can have the wrong sign beside a defect: in our first 450 or so defects, r²SCAN's hole added 0.4 to 1.0 eV at a hydroxyl, and took 0.3 to 1.0 eV from a metal with trapped electrons, 0.2 ± 0.1 from a hydride's metal and 0.1 ± 0.2 from an O beside a vacancy. Beside a charged defect that was alone, with no free carriers, the shifts would be roughly 0.2 eV higher for each positive charge and lower for each negative one, which can be 100% of them, and that isn't added. The few drawn atoms leave the zero of the shifts with a hole unsure by about 0.04 eV, or 8% of a shift of 0.5 eV. In five defects' cells, a cutoff of 600 eV or four k-points moved r²SCAN's shifts by at most 0.01 eV, or 2% of their mean size. Between gases, such shifts were within about 5% of those of PySCF with all electrons, though each metal had only two or three gases. No larger cell was tried, and no second code has repeated a film.", "lab_check": "Against hydroxyls' measured O 1s shifts in eight crystalline hydroxides and oxyhydroxides, r²SCAN's were 14% (0.16 eV) off on average, mostly too small, which passes our bar of 25%. LAK's and HSE06's were 12% off. In amorphous InGaZnO₄, ZnGa₂O₄ and ZnAl₂O₄, seven separations of O 1s from a metal's line, less the same in that metal's own oxide, were 92% (0.23 eV) off in r²SCAN, which misses that bar, though the sources themselves scatter by 0.1 to 0.3 eV. The shifts of metal–metal bonds in GaSe and InSe had the right sign and were 33% too small, but are too few for a test. No shift at a vacancy or a hydride was checked.", "series": "XPS shifts: pairs of H in oxygen vacancies in amorphous In–Ga–Zn oxide (In:Ga:Zn = 1:1:2)", "cell": {"name": "cell 8, site 133", "atoms_with_no_defect": "In18 Ga18 Zn36 O90", "side_Å": 12.73, "film's_density_g/cm³": 5.67}, "charge": "0", "hydrogen_is": "two H on metals", "metals_about_the_vacant_site_in_the_perfect_film": "In2Zn2", "atoms_within_4_Å_of_the_defect_or_described_below,_by_their_numbers_in_this_cell,_xyz_in_Å": "the vacant site: 1.01 -0.05 -0.56; H 161: 0.00 0.00 0.00; H 162: 2.13 0.03 -1.06; Zn 65: -0.05 -1.52 -0.70; In 13: 1.96 -0.11 -2.77; In 8: -0.35 1.56 -1.04; O 78: 4.24 0.99 0.00; Zn 47: 1.88 -0.75 1.74; O 102: 1.19 -2.29 0.67; O 80: 3.06 -2.19 -2.25; Zn 52: 3.60 2.33 -1.27; O 88: 1.68 2.70 -0.65; O 117: 0.02 0.82 -2.97; O 73: -0.55 2.54 0.89; O 93: -2.42 1.14 -0.77; O 155: -1.94 -1.88 -1.05; O 74: 0.36 -2.09 -2.57; O 99: 3.10 2.00 -3.08; O 112: 1.95 1.32 2.04; Zn 43: 2.67 -3.09 -0.49; Zn 45: -2.44 1.79 1.15; Ga 24: 1.28 2.76 1.15; Zn 42: -1.22 -1.01 2.96; Zn 38: -3.32 -0.62 -0.66; O 81: 0.68 -0.75 3.32; O 122: -2.66 0.17 2.28; O 128: -1.36 -2.74 2.05; Ga 23: 4.72 -1.87 -2.91; O 86: 2.58 -0.25 -4.74; O 118: 5.26 -0.09 -3.18; In 3: 4.09 1.47 1.99; Ga 25: 0.34 -3.51 1.89", "atoms": [{"line": "O 1s of atom 99", "is": "the most changed O within 4 Å", "neighbours_(and_how_many_O_each_metal_has)": "Zn at 1.91 Å (4 O), Zn at 2.05 Å (5 O), In at 2.16 Å (5 O), In at 2.42 Å (5 O)", "from_the_defect_Å": 2.99, "in_the_perfect_film": "Zn at 1.89 Å (4 O), In at 2.12 Å (6 O), In at 2.13 Å (6 O)", "moved_from_there_Å": 0.53, "initial-state_shift_in_r²SCAN_eV": -0.54, "of_which_the_change_from_the_perfect_film_eV": 0.39, "shift_with_the_hole_eV": {"r²SCAN": -0.65, "LAK": -0.67, "HSE06": -0.69}}, {"line": "Zn 2p of atom 65", "is": "the nearest metal to an H on metal", "neighbours": "O at 1.95, 2.00 and 2.00 Å; H at 1.68 Å; nearest metal In at 3.03 Å", "from_the_defect_Å": 1.68, "in_the_perfect_film": "O at 1.90, 1.97, 1.97 and 2.04 Å; nearest metal Zn at 2.96 Å", "moved_from_there_Å": 0.21, "initial-state_shift_in_r²SCAN_eV": 0.66, "of_which_the_change_from_the_perfect_film_eV": 0.53, "shift_with_the_hole_eV": {"r²SCAN": 0.27, "LAK": 0.21, "HSE06": 0.25}}, {"line": "In 3d of atom 13", "is": "the nearest metal to an H on metal", "neighbours": "O at 2.07, 2.17, 2.40, 2.42 and 2.55 Å; H at 1.73 Å; nearest metal Zn at 3.21 Å", "from_the_defect_Å": 1.73, "in_the_perfect_film": "O at 2.13, 2.15, 2.20, 2.21, 2.29 and 2.39 Å; nearest metal Zn at 3.07 Å", "moved_from_there_Å": 0.18, "initial-state_shift_in_r²SCAN_eV": 0.27, "of_which_the_change_from_the_perfect_film_eV": 0.17, "shift_with_the_hole_eV": {"r²SCAN": 0.12, "LAK": 0.12, "HSE06": 0.08}}], "other_atoms_within_4_Å": {"columns": "the atom (and its neighbours), its distance from the defect in Å, its initial-state shift in r²SCAN, and the change in that from the perfect film, in eV", "rows": ["In 8 (5 O and 1 H, was 6 O) 1.91 0.45 0.28", "O 78 (In2Zn) 2.55 -0.30 -0.03", "Zn 47 (4 O, was 5 O) 2.56 0.66 0.25", "O 102 (GaZn3) 2.56 0.80 0.35", "O 80 (InGaZn2) 2.68 0.10 -0.37", "Zn 52 (4 O) 2.74 -0.33 0.22", "O 88 (InGaZn2) 2.74 0.45 0.21", "O 117 (In2Ga) 2.75 0.00 0.21", "O 73 (InGaZn2) 2.75 0.18 0.00", "O 93 (InZn3) 2.78 0.09 -0.08", "O 155 (In2Zn2) 2.89 -0.10 -0.06", "O 74 (In2Zn2) 2.94 -0.01 -0.06", "O 112 (InGaZn2) 3.08 0.55 0.25", "Zn 43 (4 O) 3.21 -0.14 -0.07", "Zn 45 (4 O) 3.24 0.43 0.02", "Ga 24 (4 O) 3.25 0.07 0.15", "Zn 42 (4 O) 3.36 0.21 0.03", "Zn 38 (4 O) 3.44 0.23 0.03", "O 81 (Zn4) 3.47 0.31 0.05", "O 122 (InZn3) 3.50 0.60 0.07", "O 128 (InGaZn, was In2GaZn) 3.69 0.14 0.02", "Ga 23 (4 O) 3.70 0.31 -0.09", "O 86 (In2Zn, was In3Zn) 3.72 0.36 0.18", "O 118 (In2Ga) 3.78 0.09 0.08", "In 3 (5 O) 3.90 0.19 0.16", "Ga 25 (4 O) 4.00 -0.03 0.16"]}, "initial-state_shifts_in_r²SCAN_of_the_cell's_89_O": {"mean_change_from_the_perfect_film_of_the_16_within_4_Å_eV": 0.08, "greatest_eV": {"here": 0.8, "at_the_same_sites_in_the_perfect_film": 0.78}, "number_over_+0.8_eV": {"here": 0, "at_the_same_sites_in_the_perfect_film": 0}}, "mean_seconds_for_one_hole_on_16_vCPUs,_with_the_last_two_starting_from_r²SCAN's_orbitals": {"the start in PBEsol": 217, "r²SCAN": 346, "LAK": 413, "HSE06": 2404}, "run_times": ["r²SCAN ground state, with core levels and field gradients, in VASP, 2 runs (162 to 163 atoms): 724 to 755 s each on 16 vCPUs (AMD EPYC).", "single points with a core hole in r²SCAN, then LAK, then HSE06, in VASP, 3 runs (163 atoms): 2,546 to 4,050 s each on 16 vCPUs (AMD EPYC, Intel Xeon).", "LAK ground state, with core levels and field gradients, in VASP (163 atoms): 752 s on 16 vCPUs (AMD EPYC).", "HSE06 ground state, with core levels and field gradients, in VASP (163 atoms): 3,206 s on 16 vCPUs (AMD EPYC)."]}